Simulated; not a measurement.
{"formula": "FeOF", "space_group": "I4_1/a", "property": "orbital make-up of the electronic states", "method": {"name": "r²SCAN+U (U = 2.5 eV on Fe), with Löwdin's projections of the states", "program": "our DFT code", "known_error": "In our tests on eleven compounds of Cr to Ni, VASP's U, which acts on other orbitals than our DFT code's, gave the d states 1 to 9 points more of the valence edge, in one made the lowest empty state another band's, and moved the d states' centre up by up to 0.4 eV and the anion's p down by up to 0.6 in the five where those were compared, while another choice of orbitals often changes a share by 10 to 60% of itself."}, "notes": ["Our DFT code projects the states on free atoms' orbitals, made orthogonal by Löwdin's method, and our own script averages over energy, so counts and shares are approximate.", "A shell's centre is the mean energy of the middle 80% of its filled states, over all its element's atoms, and its marks are the means around their 10% and 90% points. Its count includes its share of the bonds, so a formally empty shell has one too.", "What a shell has below the lowest energy that is counted, as in the 2s bands of N, O and F, is left out, so its count can be short.", "Energies are from the valence-band top, and states are counted down to −12 eV. A shell may have gaps between its marks, so its centre is a mean and needn't be a level. Weight in a distant band can pull a mark far out, and the centre too.", "The U lowers the filled states of the shell that it acts on and raises the empty ones, so these figures depend on its size.", "The shares of the highest filled and the lowest empty state are means over any states that are degenerate with them. Those within 0.3 eV can differ, since a flatter band nearby can outweigh that state.", "The rest of the states lies in shells that aren't named, such as most elements' outer s, or in no orbital, as between the atoms. Most metals' empty p shells aren't projected on, so their neighbours' counts and shares take in part of that weight.", "The remaining notes are on the crystal's structure and ground state.", "In our tests on oxides, the gap in r²SCAN with a U missed measured ones by 0.5 eV on average, and was about as often too wide as too narrow.", "r²SCAN+U can choose the wrong magnetic order, or give one to a crystal that really has none."], "caution": "The crystal's structure or ground state is in some doubt; see the notes after the results.", "structure": {"origin_choice": 2, "cell": {"a": 9.38, "c": 6.074}, "sites": [["Fe", "16f", 0.0116, 0.0143, 0.2333], ["O", "16f", 0.0958, 0.4017, 0.9955], ["F", "16f", 0.099, 0.4032, 0.504]], "relaxed_in": "r²SCAN+U (U = 2.5 eV on Fe)", "starting_structure": "a calculated one from the Materials Project"}, "values": {"filled_shells": {"Fe 3d": {"electrons_per_atom": 5.6, "centre_eV": -5.37, "lower_mark_eV": -6.9, "upper_mark_eV": -1.4}, "O 2p": {"electrons_per_atom": 5.1, "centre_eV": -2.35, "lower_mark_eV": -5.9, "upper_mark_eV": -0.4}, "F 2p": {"electrons_per_atom": 5.7, "centre_eV": -4.17, "lower_mark_eV": -6.3, "upper_mark_eV": -2.5}}, "shares_within_0.3_eV_of_the_valence_band_top_percent": {"O 2p": 78, "Fe 3d": 15, "F 2p": 4, "the rest": 2}, "shares_within_0.3_eV_of_the_conduction_band_bottom_percent": {"Fe 3d": 92, "O 2p": 5, "F 2p": 1, "the rest": 1}, "shares_of_the_highest_filled_state_percent": {"O 2p": 71, "Fe 3d": 19, "F 2p": 8, "the rest": 1}, "shares_of_the_lowest_empty_state_percent": {"Fe 3d": 94, "O 2p": 2, "F 2p": 1, "the rest": 3}}, "ground_state": {"method": "r²SCAN+U", "program": "our DFT code", "energy_above_hull_meV_per_atom": 10, "magnetic_order": "antiferromagnetic"}, "notes_on_the_results": {"notes": ["The remaining notes are on the crystal's structure and ground state.", "Another structure of this formula, one from the Materials Project in space group P4_2/m, lies 8 meV per atom below the crystal."]}, "run_times": {"this_property": ["Our DFT code, r²SCAN+U single point with density of states (24 atoms, 5×5×5 k-mesh, 11×11×11 k-mesh for the density of states, spin-polarised): 14 min on 16 vCPUs (Intel Xeon)."]}}